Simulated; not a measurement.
{"formula": "Mg8PdSn2", "space_group": "Immm", "property": "plasma frequency and Fermi velocity", "method": {"name": "r²SCAN", "program": "The DFT code and BoltzTraP2 26.3.1", "known_error": "In our tests on 28 metals, its plasma frequencies missed the measured ones by 13% in the median and were mostly too high, most of all in the magnets Fe and FeSn, at 1.7 and 2.6 times the measured."}, "notes": ["BoltzTraP2 interpolated the bands from 5080 irreducible k-points. The sums over the Fermi surface are at 300 K, without spin–orbit coupling. The plasma frequency is Drude's, unscreened. All electrons are taken to have one mean free path λ, which isn't calculated. Correlations that make electrons heavier are left out."], "structure": {"cell": {"a": 4.881, "b": 6.751, "c": 14.408}, "sites": [["Mg", "4g", 0, 0.2299, 0], ["Mg", "4i", 0, 0, 0.18], ["Mg", "8l", 0, 0.2441, 0.3651], ["Pd", "2b", 0, 0.5, 0.5], ["Sn", "4j", 0.5, 0, 0.3209]], "relaxed_in": "r²SCAN", "starting_structure": "a calculated one from the Alexandria database"}, "values": {"plasma_frequency_eV": 4.37, "rms_fermi_velocity_1e5_m_per_s": 7.35, "resistivity_times_mean_free_path_1e-16_ohm_m2": 20.1, "lowest_plasma_frequency_eV": 3.65, "highest_plasma_frequency_eV": 5.2, "resistivity_times_mean_free_path_along_best_axis_1e-16_ohm_m2": 15.2, "resistivity_times_mean_free_path_along_worst_axis_1e-16_ohm_m2": 27.6}, "ground_state": {"method": "r²SCAN", "program": "dft", "energy_above_hull_meV_per_atom": 70, "magnetic_order": "none"}, "notes_on_the_results": {"notes": ["The plasma frequency is 5.20 eV along a, 4.11 along b and 3.65 along c, with a root mean square of 4.37. On their own k-mesh, these sums have 0.29 states per eV and atom at the Fermi level.", "The resistivity times λ is 15.2 × 10⁻¹⁶ Ω m² along a, 21.1 along b and 27.6 along c, with a harmonic mean of 20.1.", "The remaining notes are on the crystal's structure and ground state.", "The crystal's relaxation began in space group C2/m with 11 atoms in the primitive cell, and ended within 0.03 Å of the higher symmetry of space group Immm."]}, "run_times": {"this_property": ["r²SCAN single point with band energies, 11 runs (11 atoms, 192 k-points): from 11 s (bands at 94 k-points) to 45 s (bands at 1,693 k-points) on 16 vCPUs (AMD EPYC), summing to 4.3 min.", "BoltzTraP2, band interpolation and Boltzmann transport, 4 runs (11 atoms, 6 bands): from 6 s (94 irreducible k-points) to 14 s (1,708 irreducible k-points) on 4 vCPUs (Intel Xeon), summing to 35 s.", "BoltzTraP2, band interpolation and Boltzmann transport (11 atoms, 6 bands, 5,080 irreducible k-points): 60 s on 32 vCPUs (AMD EPYC).", "Together these used 1.7 vCPU-hours."]}}